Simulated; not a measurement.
{"formula": "AgPd6Se8", "space_group": "R-3", "property": "electric field gradients and quadrupole couplings", "method": {"name": "r²SCAN", "program": "dft", "known_error": "In our tests on 74 crystals, 83 quadrupole couplings of various elements lay typically 10% from the measured ones, and within 25% four times in five, though small ones can be far off."}, "notes": ["The gradients are for atoms at rest. Vzz is the tensor's principal value of largest size. A site's number counts its element's sites in the structure's order."], "caution": "Some of these results are doubtful; see the notes after them.", "structure": {"cell": {"a": 9.806, "c": 11.305}, "sites": [["Ag", "3a", 0, 0, 0], ["Pd", "18f", 0.0294, 0.196, 0.3853], ["Se", "6c", 0, 0, 0.2318], ["Se", "18f", 0.0137, 0.4049, 0.2528]], "relaxed_in": "r²SCAN", "starting_structure": "a calculated one from the Alexandria database"}, "values": {"sites": {"Ag": {"Vzz_1e21_V_per_m2": -7.03, "asymmetry": 0.0, "Vzz_axis": "along c (towards a neighbouring Se)"}, "Pd": {"Vzz_1e21_V_per_m2": null}, "Se1": {"Vzz_1e21_V_per_m2": 8.79, "asymmetry": 0.0}, "Se2": {"Vzz_1e21_V_per_m2": 12.6, "asymmetry": 0.68}}}, "ground_state": {"method": "r²SCAN", "program": "dft", "energy_above_hull_meV_per_atom": 106, "magnetic_order": "none"}, "notes_on_the_results": {"notes": ["In 10²¹ V/m², Vzz comes out as −4.46 (asymmetry 0.10) at Pd. That isn't given as a value, since it's what is left of large parts that cancel, on which our codes have disagreed.", "By Löwdin's projections, Ag's d orbitals hold 9.87 electrons, and dxy + dx²−y² − (dxz + dyz)/2 − dz² is +0.07, with z along the axis of Vzz. These counts move charge from anions to cations, so they compare only between sites with like neighbours, and to about 0.03 electron. A positive imbalance makes Vzz more positive, but uneven p orbitals, which aren't counted, often outweigh it.", "At Se1 and Se2, a coarser mesh of k-points may change the gradient by up to a quarter, or by 0.04 × 10²¹ V/m² where it is small."]}, "run_times": {"this_property": ["r²SCAN single point with electric field gradients, 2 runs (15 atoms): 21 s (275 k-points) and 46 s (648 k-points) on 16 vCPUs (Intel Xeon).", "r²SCAN single point (15 atoms, 275 k-points): 34 s on 16 vCPUs (Intel Xeon).", "Together these used 27 vCPU-minutes."]}}